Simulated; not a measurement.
{"formula": "Y3Co2Ge4", "space_group": "C2/m", "property": "plasma frequency and Fermi velocity", "method": {"name": "r²SCAN", "program": "The DFT code and BoltzTraP2 26.3.1", "known_error": "In our tests on 28 metals, its plasma frequencies missed the measured ones by 13% in the median and were mostly too high, most of all in the magnets Fe and FeSn, at 1.7 and 2.6 times the measured."}, "notes": ["BoltzTraP2 interpolated the bands from 1265 irreducible k-points. The sums over the Fermi surface are at 300 K, without spin–orbit coupling. The plasma frequency is Drude's, unscreened. All electrons are taken to have one mean free path λ, which isn't calculated. Correlations that make electrons heavier are left out.", "These are the figures of the magnetic order that is given, and can change much with that order.", "The remaining notes are on the crystal's structure and ground state.", "A crystal with this formula and space group has been made, but this one began from another, predicted structure, and needn't have the same arrangement of atoms.", "r²SCAN puts the magnetic metals Cr, Fe and Co too low in energy beside many of their compounds, so one that has been made can seem unstable, most of all where that element is among its competing phases.", "r²SCAN can give a metal moments that are too large, or that the real one lacks, and can choose the wrong order."], "caution": "The crystal's structure or ground state is in some doubt; see the notes after the results.", "values": {"plasma_frequency_eV": 2.18, "rms_fermi_velocity_1e5_m_per_s": 3.26, "resistivity_times_mean_free_path_1e-16_ohm_m2": 37.4, "lowest_plasma_frequency_eV": 0.74, "highest_plasma_frequency_eV": 3.13, "resistivity_times_mean_free_path_along_best_axis_1e-16_ohm_m2": 18.2, "resistivity_times_mean_free_path_along_worst_axis_1e-16_ohm_m2": 210}, "structure": {"cell": {"a": 10.817, "b": 4.075, "c": 8.154, "beta": 101.52}, "sites": [["Y", "2a", 0, 0, 0], ["Y", "4i", 0.3383, 0, 0.3449], ["Co", "4i", 0.3937, 0, 0.7216], ["Ge", "4i", 0.06, 0, 0.377], ["Ge", "4i", 0.2824, 0, 0.926]], "relaxed_in": "r²SCAN", "starting_structure": "a calculated one from the Alexandria database"}, "ground_state": {"method": "r²SCAN", "program": "dft", "energy_above_hull_meV_per_atom": 84, "magnetic_order": "antiferromagnetic"}, "notes_on_the_results": {"notes": ["The plasma frequency is 3.13 eV along b, 2.00 at 16° from [10−1] and 0.74 along [101], with a root mean square of 2.18. On their own k-mesh, these sums have 0.34 states per eV and atom at the Fermi level.", "The resistivity times λ is 18.2 × 10⁻¹⁶ Ω m² along b, 48.2 at 16° from [10−1] and 210 along [101], with a harmonic mean of 37.4.", "The remaining notes are on the crystal's structure and ground state.", "Another structure of this formula, one from the Materials Project in space group C2/m too but with its atoms arranged differently, lies 63 meV per atom below the crystal."]}, "run_times": {"this_property": ["r²SCAN single point with band energies, 9 runs (18 atoms, 288 k-points, spin-polarised): from 68 s (bands at 69 k-points) to 2.7 min (bands at 320 k-points) on 16 vCPUs (Intel Xeon), summing to 21 min.", "BoltzTraP2, band interpolation and Boltzmann transport, 4 runs (18 atoms, 18 bands): from 4 s (69 irreducible k-points) to 17 s (1,265 irreducible k-points) on 4 vCPUs (Intel Xeon), summing to 34 s.", "Together these used 5.6 vCPU-hours."]}}